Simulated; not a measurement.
{"formula": "ScNiCuAl", "space_group": "F-43m", "property": "orbital make-up of the electronic states", "method": {"name": "r²SCAN, with Löwdin's projections of the states", "program": "our DFT code", "known_error": "In our tests on 61 crystals, our DFT code and VASP agreed within 0.05 eV on a centre and 1 point on a share nine times in ten, but another choice of orbitals often changes a share by 10 to 60% of itself, and typically moves a centre by 0.1 eV, or by 0.3 for an early metal's d and 0.7 for a metal's p."}, "notes": ["Our DFT code projects the states on free atoms' orbitals, made orthogonal by Löwdin's method, and our own script averages over energy, so counts and shares are approximate.", "A shell's centre is the mean energy of the middle 80% of its filled states, over all its element's atoms, and its marks are the means around their 10% and 90% points. Its count includes its share of the bonds, so a formally empty shell has one too.", "Energies are from the Fermi level, and states are counted down to −12 eV, or −17 for Sc 3d and Al 3p. A shell may have gaps between its marks, so its centre is a mean and needn't be a level. Weight in a distant band can pull a mark far out, and the centre too.", "Densities of states are of both spins, and are converged to about 5%, except beside narrow peaks and in dips. Those at the Fermi level are averaged over about 0.1 eV, so beside a steep edge they take in its tail.", "The rest of the states lies in shells that aren't named, such as most elements' outer s, or in no orbital, as between the atoms. Most metals' empty p shells aren't projected on, so their neighbours' counts and shares take in part of that weight.", "The d shell of Sc is wide enough to take in part of the neighbours' states, so its weight in the filled states and at the Fermi level can be too high."], "structure": {"cell": {"a": 6.086}, "sites": [["Sc", "4a", 0, 0, 0], ["Ni", "4c", 0.25, 0.25, 0.25], ["Cu", "4d", 0.75, 0.75, 0.75], ["Al", "4b", 0.5, 0.5, 0.5]], "relaxed_in": "r²SCAN", "starting_structure": "a calculated one from the Open Quantum Materials Database"}, "values": {"filled_shells": {"Sc 3d": {"electrons_per_atom": 2.0, "centre_eV": -2.39, "lower_mark_eV": -5.2, "upper_mark_eV": -0.3}, "Ni 3d": {"electrons_per_atom": 8.9, "centre_eV": -1.93, "lower_mark_eV": -3.0, "upper_mark_eV": -1.0}, "Cu 3d": {"electrons_per_atom": 9.7, "centre_eV": -3.62, "lower_mark_eV": -4.3, "upper_mark_eV": -2.6}, "Al 3p": {"electrons_per_atom": 2.8, "centre_eV": -3.04, "lower_mark_eV": -5.6, "upper_mark_eV": -0.6}}, "states_at_the_fermi_level_per_eV_per_atom": 0.55, "mean_states_per_eV_per_atom_in_ranges_from_the_fermi_level": {"−1.5 to 0 eV": 0.6, "−0.3 to 0 eV": 0.52, "0 to 0.3 eV": 0.58, "0 to 1.5 eV": 0.35}, "shares_at_the_fermi_level_percent": {"Sc 3d": 33, "Ni 3d": 27, "Al 3p": 21, "Cu 3d": 7, "the rest": 12}, "states_at_the_fermi_level_per_eV_per_atom_of_its_element": {"Sc 3d": 0.73, "Ni 3d": 0.58, "Cu 3d": 0.15, "Al 3p": 0.45}}, "ground_state": {"method": "r²SCAN", "program": "our DFT code", "energy_above_hull_meV_per_atom": 20, "magnetic_order": "none"}, "notes_on_the_results": {"notes": ["Within 1.5 eV of the Fermi level the density of states, per eV and atom and averaged over about 0.1 eV, is highest (0.94) at the lower end of that range. Within 1.5 eV of the Fermi level it is lowest (0.20) at +0.90 eV."]}, "run_times": {"this_property": ["Our DFT code, r²SCAN single point with density of states (4 atoms, 10×10×10 k-mesh, 19×19×19 k-mesh for the density of states): 19 s on 4 vCPUs (AMD EPYC)."]}}